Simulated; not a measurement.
{"formula": "Y6TeS12", "space_group": "R-3", "property": "optical response and colour of a metal", "method": {"name": "r²SCAN", "program": "dft", "known_error": "In our tests on 21 metals, its reflectance near 633 nm missed the measured one by 4 percentage points in the median, but by 19 to 28 in copper, TiN and AuAl₂, and in an earlier test by 38 in VN."}, "notes": ["The spectrum is that of independent particles, without local fields or spin–orbit coupling. The free electrons' damping isn't calculated, but taken as 0.1 eV. The transitions between bands are smeared by 0.1 eV, and their lifetimes, which would smooth peaks and dips, are left out.", "A reflectance is a flat surface's at normal incidence, and the colour is that of its mirror reflection in daylight. They and ε are means over polarisations. The film is free-standing and has that mean ε, and the sunlight is AM1.5G. The sphere is far smaller than the wavelength, and a value for a range is a mean over photon energy. The dip is the lowest clear local minimum from 390 to 750 nm, and its place is only rough.", "The lowest plasmon is taken as the first energy at which ε₁ rises through zero with an ε₂ under 2, or under 5 if that zero is sharp. The strongest peak of energy loss can lie far higher. Over 8 eV ε₁ often grazes zero, so the plasmon can be many eV wide, and another zero could have counted. Its energy hasn't been tested against measurement."], "values": {"unscreened_plasma_energy_of_free_electrons_eV": 0.44, "least_unscreened_plasma_energy_over_polarisations_eV": 0.36, "polarisation_of_plasmon_and_onset": "across c", "lowest_plasmon_eV": 18.25, "interband_onset_eV": null, "reflectance_percent": {"450 nm": 25, "550 nm": 19, "633 nm": 18, "650 nm": 19}, "permittivity_at_633_nm": {"ε1": 4.6, "ε2": 2.8}, "dip_in_reflectance": {"wavelength_nm": 610, "reflectance_percent": 18}, "interband_ε2": {"0.5 eV": 3.1, "0.75 eV": 2.9, "1 eV": 5.3, "1.25 eV": 8.0, "1.5 eV": 6.8, "2 eV": 2.5, "3 eV": 4.1, "5 eV": 7.1}, "colour_CIELAB": {"L*": 51, "a*": 3, "b*": -11, "C*": 11}, "sunlight_absorbed_by_an_opaque_piece_percent": 74, "daylight_through_a_10_nm_film_percent": 77, "width_of_hyperbolic_range_eV": 0.0, "absorption_of_a_small_sphere_in_water_um2_per_um3": {"400 to 700 nm": 5.4, "700 to 1350 nm": 6.2}, "mean_interband_ε2_from_800_to_2500_nm": 5.4}, "structure": {"cell": {"a": 11.758, "c": 11.38}, "sites": [["Y", "18f", 0.0431, 0.2667, 0.6336], ["Te", "3a", 0, 0, 0], ["S", "18f", 0.0308, 0.2184, 0.3966], ["S", "18f", 0.0704, 0.2098, 0.8836]], "relaxed_in": "r²SCAN", "starting_structure": "a calculated one from the Alexandria database"}, "ground_state": {"method": "r²SCAN", "program": "dft", "energy_above_hull_meV_per_atom": 85, "magnetic_order": "none"}, "notes_on_the_results": {"notes": ["The free electrons' plasma energy is 0.44 eV (0.5 across c and 0.4 along c). The plasmon is given for light polarised across c, where the crystal conducts best. With the transitions between bands, the lowest plasmon lies at 18.25 eV, where that polarisation's ε₁ rises through zero and ε₂, with the free electrons' part, is 0.30.", "Up to 8 eV, the mean ε₂ of the transitions between bands has local peaks of 8.4 at 1.3 eV and 9.1 at 6.5 eV. For light polarised across c, the ε₂ of the transitions between bands is already over 1 at 0.3 eV, the lowest energy that is looked at, so no onset is given. A clear window, in which it stays under 1 just above the plasmon, is looked for only where the plasmon lies under 5 eV.", "Between 0.5 and 5 eV, a small sphere of it in water absorbs with its most prominent peak at 1.54 eV, where its cross-section for each volume is 10 μm² per μm³ and ε is 3.6 + 6.2i for the polarisation that absorbs most. By 5 eV that cross-section has risen further, to 31. The sphere's plasmon needs ε₁ near −3.5 and a small ε₂.", "From 6.64 eV to 6.71 eV, ε₁ is negative for one polarisation and positive for another. But to count as hyperbolic it has to be larger in size than ε₂ in both, and no such range is 0.05 eV wide. Within that stretch it comes nearest at 6.67 eV, where ε is −0.28 + 8.9i across c and 0.33 + 8.7i along c.", "The remaining notes are on the crystal's structure and ground state.", "The ground state's Fermi level lies about 1.6 eV below a gap of about 0.8 eV, with 2 holes between them for every 19 atoms."]}, "run_times": {"this_property": ["r²SCAN single point with independent-particle optics (19 atoms, 160 k-points, 234 bands, k·p interpolation between the k-points): 67 s on 16 vCPUs (AMD EPYC)."]}}